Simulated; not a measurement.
{"material": "amorphous SiO₂/largely crystalline HfO₂ with an oxide layer of 50% Bi and 50% La", "family": "dipole layers between amorphous silica and largely crystalline hafnia", "design": {"dopant": "La", "codopant": "Bi", "share": 50}, "added_cations_1e14_per_cm2": {"Bi": 3.63, "La": 3.63}, "method": "Learned potentials made this structure. NEP89 quenched the two films, and PET-MAD relaxed them, and then, with every mass set to 25 u, melted the middle of the stack at 5000 K, held it at 3200 K for 4.5 ps, cooled it to 1400 K in 9 ps and then to 100 K, and relaxed it. r²SCAN at 500 eV (PAW, Γ point, dipole correction) then relaxed it for up to 12 steps, towards 0.12 eV/Å. Atoms tagged 0 stayed where the potentials put them, and those tagged 2 moved as one body. The undoped stacks' and crystalline oxides' values were calculated beforehand in the DFT code, with the same PAW files. A threshold shift is the vacuum step of a blank, which is the same stack with a layer of HfO₂, less this stack's.", "check_against_measurements": "This method missed its check: for six elements, differences between mean shifts were 0.32 V off, where 0.25 was allowed and predicting no change gives 0.44. That supports a large change's direction, and not its size. The other quantities are unchecked. No measured shift was compared for Bi.", "limits": "There is no silicon channel, gate metal or fixed charge, and the layer was put at the interface by hand. The potentials have no explicit long-range electrostatics. PET-MAD's energies favour large dipoles more than r²SCAN's do, so it probably exaggerates differences between layers. The slab's free faces can set its gap. The melt's height is fixed by an assumed volume for each oxide, which the added thickness mostly repeats.", "note": "This is one small glass. Its step scatters from glass to glass by 0.6 to 1.2 V, depending on the layer, so only the mean of many is a prediction. A state's shares are as the DFT code divides it among the atoms, and another division would give other shares.", "zero_of_the_shifts": "The blank only adds HfO₂ to HfO₂, which should shift nothing, yet its vacuum step lies 0.26 ± 0.05 V from that of the stack with no layer, for an unknown cause. So the zero of these shifts is unsure by about that much, and those from the blank were mostly more negative than the measured ones.", "threshold_shift_of_all_cells_V": {"mean": -0.727, "standard_error": 0.077, "cells": 128, "mean_from_the_stack_with_no_layer": -0.463}, "r2SCAN": {"vacuum_step_hafnia_less_silica_eV": -1.49, "slab_gap_eV": 4.168, "highest_filled_state_shares": {"O": 0.87, "Si": 0.01, "Hf": 0.01, "La": 0.01, "Bi": 0.09}, "lowest_empty_state_shares": {"O": 0.41, "Si": 0.0, "Hf": 0.4, "La": 0.02, "Bi": 0.18}, "threshold_shift_V": 0.107, "largest_force_left_eV_per_angstrom": 0.092, "dopants": {"Bi": {"effective_coordination_number": 3.93, "oxygen_bond_angstrom": 2.209, "share_of_its_oxygens_on_Si": 0.38, "share_of_its_oxygens_on_Hf": 0.69}, "La": {"effective_coordination_number": 5.4, "oxygen_bond_angstrom": 2.415, "share_of_its_oxygens_on_Si": 0.5, "share_of_its_oxygens_on_Hf": 0.68}}, "Si_O_Si_bridges": 39, "oxygens_on_one_Si": 18, "O_O_bonds": 0}, "structure_from_the_learned_potentials": {"cell_angstrom": [10.5, 10.5, 30.0], "elements": "O O O O O O O O Si O Si O O O Si O Si O O Si O Si O O Si Si Si O O O Si O O O Si O Si O O O Si O O O O O O O O Si Si Si Si O Si O O O O Si O O Si O Si O Si O O O Si Si Hf O O Hf Hf O O O O Hf O O O O O Hf O Hf O O O O Hf O O Hf O Hf O Hf O O O O O O Hf O O O O Hf Hf Hf O Hf O O Hf O O O Hf O Hf O O O Hf Hf O O Hf O Hf O O O Hf O Hf O O La O Bi O O O La Bi Bi O La Bi O O O O La O O", "tags": "00101010110110110010100000011110010101010110100010100010111100111010101121212222121221211112112121121212221122221211212211212212212211211112121111111111111111111111", "positions_angstrom": [[5.346, 7.885, 5.77], [6.791, 5.822, 6.17], [6.748, 8.611, 9.669], [0.037, 2.566, 6.986], [7.322, 4.564, 10.19], [3.437, 4.273, 8.405], [3.199, 4.228, 12.998], [1.665, 0.792, 6.017], [4.448, 0.471, 15.303], [8.52, 10.347, 10.638], [1.586, 2.216, 6.78], [7.168, 4.769, 12.728], [3.931, 0.263, 16.835], [2.336, 8.826, 7.516], [7.221, 10.201, 9.642], [2.047, 3.366, 10.498], [7.77, 0.373, 6.618], [4.191, 5.452, 6.146], [8.467, 1.134, 13.082], [1.474, 7.513, 7.992], [6.219, 4.593, 15.261], [8.383, 5.905, 6.44], [7.542, 0.557, 8.214], [5.347, 9.317, 7.966], [9.937, 8.491, 6.23], [5.214, 8.133, 9.081], [2.143, 9.734, 6.155], [4.763, 8.858, 12.95], [4.017, 0.787, 12.023], [0.048, 7.552, 11.651], [0.723, 8.641, 12.688], [5.153, 6.782, 8.165], [8.458, 3.424, 8.305], [5.857, 2.829, 11.67], [2.932, 2.97, 9.22], [2.226, 9.189, 12.229], [5.375, 6.476, 6.568], [5.078, 5.372, 11.063], [8.534, 5.994, 8.065], [1.277, 5.416, 11.794], [9.028, 3.075, 6.807], [6.057, 0.515, 10.414], [9.818, 5.3, 10.103], [8.937, 9.77, 6.319], [0.893, 2.95, 12.82], [9.098, 7.178, 5.693], [3.725, 9.862, 5.714], [1.899, 6.135, 7.213], [3.195, 10.314, 14.391], [8.52, 4.809, 9.175], [2.67, 6.27, 17.282], [2.922, 4.879, 6.974], [5.168, 9.394, 6.338], [10.449, 7.977, 7.684], [5.038, 1.58, 11.008], [0.84, 8.941, 5.451], [4.158, 8.053, 10.255], [7.671, 9.117, 12.852], [7.111, 0.241, 18.004], [3.564, 9.942, 12.808], [6.382, 10.398, 5.904], [2.355, 1.893, 8.166], [0.475, 6.309, 10.686], [4.228, 2.209, 9.785], [8.676, 10.232, 12.276], [8.192, 1.866, 6.11], [6.816, 5.536, 14.142], [2.261, 3.598, 6.182], [1.426, 6.996, 9.55], [8.988, 4.465, 5.955], [1.944, 3.898, 12.056], [6.273, 4.386, 11.406], [3.781, 2.502, 24.124], [4.407, 2.877, 17.561], [2.492, 4.255, 24.494], [6.507, 8.462, 14.294], [1.116, 4.254, 23.024], [10.493, 9.504, 22.728], [7.773, 5.997, 22.534], [7.768, 9.499, 22.533], [6.141, 7.536, 16.263], [3.778, 9.502, 24.125], [3.995, 7.204, 19.822], [5.246, 6.003, 22.726], [4.932, 7.752, 24.545], [8.826, 4.272, 20.351], [2.52, 9.502, 22.542], [0.199, 0.752, 19.022], [9.276, 5.556, 16.829], [2.447, 2.528, 20.396], [9.29, 3.868, 14.302], [7.738, 7.751, 24.486], [9.189, 1.978, 19.268], [1.641, 6.151, 18.603], [1.115, 7.755, 23.026], [10.288, 0.404, 17.026], [2.487, 0.752, 24.496], [5.333, 7.522, 18.084], [1.381, 7.658, 20.841], [3.783, 6.002, 24.122], [3.707, 4.224, 20.155], [6.367, 4.254, 23.019], [6.752, 0.736, 20.821], [10.178, 7.755, 24.549], [4.934, 4.253, 24.547], [2.49, 7.755, 24.498], [6.47, 2.652, 18.847], [6.384, 4.277, 20.87], [9.026, 9.502, 24.117], [2.523, 6.006, 22.541], [10.496, 2.505, 22.728], [5.242, 9.505, 22.729], [6.428, 5.829, 18.734], [9.028, 2.504, 24.118], [7.335, 9.502, 19.902], [5.193, 4.209, 18.851], [4.929, 0.754, 24.549], [8.282, 7.335, 16.732], [7.736, 0.755, 24.482], [10.176, 0.753, 24.546], [5.169, 1.056, 18.289], [8.278, 9.044, 15.591], [7.739, 4.256, 24.495], [9.397, 6.571, 19.63], [6.359, 0.754, 23.017], [7.77, 2.511, 22.534], [0.122, 8.037, 19.209], [10.499, 6.005, 22.733], [10.181, 4.252, 24.548], [10.269, 7.998, 17.221], [1.113, 0.754, 23.024], [9.028, 6.001, 24.12], [0.858, 8.025, 14.183], [5.225, 9.426, 19.03], [6.362, 7.754, 23.016], [3.916, 1.203, 19.863], [2.59, 5.962, 20.482], [6.76, 7.792, 20.896], [7.993, 6.612, 14.61], [2.521, 2.5, 22.542], [7.649, 5.967, 20.406], [5.244, 2.505, 22.729], [7.69, 2.589, 20.425], [1.277, 0.863, 20.858], [1.343, 2.431, 18.726], [4.05, 3.986, 15.283], [5.658, 6.631, 13.644], [9.269, 2.991, 12.468], [1.556, 9.569, 18.726], [4.146, 5.597, 17.592], [4.658, 1.954, 14.832], [10.434, 5.649, 14.762], [3.986, 6.839, 12.045], [8.244, 0.546, 16.22], [5.831, 10.157, 15.123], [1.505, 9.369, 16.197], [3.239, 9.421, 20.257], [9.42, 9.598, 19.712], [10.244, 9.91, 12.615], [7.431, 8.077, 18.392], [1.285, 4.288, 20.852], [10.268, 4.346, 18.639], [3.156, 7.805, 17.064], [1.976, 5.458, 16.08]]}, "structure_after_r2SCAN": {"cell_angstrom": [10.5, 10.5, 30.0], "elements": "O O O O O O O O Si O Si O O O Si O Si O O Si O Si O O Si Si Si O O O Si O O O Si O Si O O O Si O O O O O O O O Si Si Si Si O Si O O O O Si O O Si O Si O Si O O O Si Si Hf O O Hf Hf O O O O Hf O O O O O Hf O Hf O O O O Hf O O Hf O Hf O Hf O O O O O O Hf O O O O Hf Hf Hf O Hf O O Hf O O O Hf O Hf O O O Hf Hf O O Hf O Hf O O O Hf O Hf O O La O Bi O O O La Bi Bi O La Bi O O O O La O O", "tags": "00101010110110110010100000011110010101010110100010100010111100111010101121212222121221211112112121121212221122221211212211212212212211211112121111111111111111111111", "positions_angstrom": [[5.346, 7.885, 5.77], [6.791, 5.822, 6.17], [6.742, 8.612, 9.671], [0.037, 2.566, 6.986], [7.309, 4.593, 10.178], [3.437, 4.273, 8.405], [3.124, 4.297, 12.862], [1.665, 0.792, 6.017], [4.169, 0.698, 15.066], [8.487, 10.434, 10.598], [1.586, 2.216, 6.78], [7.027, 4.867, 12.688], [3.638, 0.528, 16.595], [2.336, 8.826, 7.516], [7.188, 10.211, 9.622], [1.993, 3.372, 10.456], [7.77, 0.373, 6.618], [4.191, 5.452, 6.146], [8.333, 1.181, 13.081], [1.474, 7.513, 7.992], [6.022, 4.771, 15.212], [8.383, 5.905, 6.44], [7.542, 0.557, 8.214], [5.347, 9.317, 7.966], [9.937, 8.491, 6.23], [5.214, 8.133, 9.081], [2.143, 9.734, 6.155], [4.498, 8.907, 12.84], [3.914, 0.853, 11.892], [-0.087, 7.591, 11.567], [0.596, 8.726, 12.548], [5.153, 6.782, 8.165], [8.458, 3.424, 8.305], [5.85, 2.85, 11.626], [2.932, 2.97, 9.22], [2.04, 9.298, 11.998], [5.375, 6.476, 6.568], [4.999, 5.383, 10.946], [8.534, 5.994, 8.065], [1.166, 5.44, 11.782], [9.028, 3.075, 6.807], [6.012, 0.503, 10.395], [9.806, 5.284, 10.089], [8.937, 9.77, 6.319], [0.799, 2.95, 12.749], [9.098, 7.178, 5.693], [3.725, 9.862, 5.714], [1.899, 6.135, 7.213], [2.933, 10.497, 14.169], [8.52, 4.809, 9.175], [2.317, 6.574, 17.007], [2.922, 4.879, 6.974], [5.168, 9.394, 6.338], [10.449, 7.977, 7.684], [5.024, 1.611, 10.957], [0.84, 8.941, 5.451], [4.112, 8.083, 10.204], [7.473, 9.195, 12.694], [6.736, 0.574, 17.76], [3.359, 10.028, 12.631], [6.382, 10.398, 5.904], [2.355, 1.893, 8.166], [0.414, 6.338, 10.652], [4.266, 2.265, 9.724], [8.534, 10.297, 12.23], [8.192, 1.866, 6.11], [6.588, 5.672, 14.047], [2.261, 3.598, 6.182], [1.416, 6.999, 9.553], [8.988, 4.465, 5.955], [1.841, 3.914, 11.996], [6.2, 4.423, 11.342], [3.32, 2.862, 23.82], [3.96, 3.182, 17.387], [2.031, 4.615, 24.19], [6.202, 8.626, 14.092], [0.655, 4.613, 22.721], [10.033, 9.864, 22.424], [7.312, 6.357, 22.23], [7.307, 9.858, 22.229], [5.791, 7.79, 16.018], [3.317, 9.862, 23.821], [3.601, 7.503, 19.544], [4.786, 6.362, 22.423], [4.471, 8.112, 24.242], [8.397, 4.636, 20.112], [2.059, 9.862, 22.238], [-0.215, 1.09, 18.709], [8.996, 5.838, 16.614], [2.032, 2.864, 20.092], [9.179, 3.953, 14.195], [7.277, 8.11, 24.182], [8.799, 2.334, 19.0], [1.267, 6.469, 18.306], [0.654, 8.114, 22.722], [9.893, 0.728, 16.729], [2.026, 1.112, 24.192], [4.959, 7.857, 17.82], [0.952, 7.982, 20.549], [3.323, 6.362, 23.818], [3.298, 4.553, 19.903], [5.906, 4.613, 22.716], [6.305, 1.1, 20.509], [9.718, 8.114, 24.246], [4.473, 4.612, 24.243], [2.029, 8.115, 24.194], [6.097, 3.011, 18.542], [5.944, 4.634, 20.567], [8.566, 9.862, 23.813], [2.063, 6.366, 22.237], [10.035, 2.864, 22.424], [4.782, 9.864, 22.426], [6.074, 6.15, 18.425], [8.567, 2.863, 23.814], [6.942, 9.852, 19.622], [4.806, 4.554, 18.62], [4.469, 1.113, 24.245], [7.956, 7.598, 16.547], [7.276, 1.114, 24.178], [9.716, 1.113, 24.242], [4.806, 1.387, 18.069], [7.933, 9.291, 15.394], [7.278, 4.615, 24.191], [8.96, 6.939, 19.28], [5.899, 1.114, 22.713], [7.309, 2.871, 22.23], [-0.263, 8.382, 18.925], [10.038, 6.365, 22.429], [9.72, 4.611, 24.244], [9.93, 8.31, 16.941], [0.652, 1.113, 22.72], [8.567, 6.361, 23.816], [0.764, 8.14, 14.043], [4.824, 9.756, 18.775], [5.901, 8.114, 22.712], [3.497, 1.51, 19.624], [2.177, 6.287, 20.191], [6.318, 8.138, 20.604], [7.72, 6.811, 14.471], [2.061, 2.86, 22.239], [7.24, 6.334, 20.108], [4.783, 2.864, 22.425], [7.287, 2.941, 20.129], [0.823, 1.234, 20.564], [0.959, 2.753, 18.415], [3.802, 4.219, 15.151], [5.413, 6.709, 13.498], [9.173, 3.021, 12.409], [1.164, 9.914, 18.442], [3.788, 5.919, 17.346], [4.4, 2.186, 14.635], [10.149, 5.896, 14.564], [3.819, 6.8, 11.909], [7.837, 0.831, 15.909], [5.548, 10.38, 14.856], [1.166, 9.705, 15.939], [2.847, 9.756, 19.973], [9.028, 9.936, 19.419], [10.092, 9.969, 12.589], [7.025, 8.418, 18.142], [0.851, 4.63, 20.547], [9.883, 4.645, 18.404], [2.785, 8.113, 16.787], [1.684, 5.714, 15.808]]}, "run_times": ["melt and quench of 2 cells with the learned potential PET-MAD, 64 runs (164 atoms): 2,328 to 7,603 s each on 4 vCPUs (AMD EPYC, Intel Xeon).", "r²SCAN relaxation, 128 runs (164 atoms): 131 to 1,027 s each on 16 vCPUs (AMD EPYC, Intel Xeon).", "HSE06 single point, 4 runs (164 atoms): 417 to 1,067 s each on 16 vCPUs (AMD EPYC, Intel Xeon)."]}